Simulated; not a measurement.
{"formula": "Mg14SiBi", "space_group": "P-6m2", "property": "electric field gradients and quadrupole couplings", "method": {"name": "r²SCAN", "program": "dft", "known_error": "In our tests on 74 crystals, 83 quadrupole couplings of various elements lay typically 10% from the measured ones, and within 25% four times in five, though small ones can be far off."}, "notes": ["The gradients are for atoms at rest. Vzz is the tensor's principal value of largest size. A coupling is the size of eQVzz/h, for the isotope's tabulated quadrupole moment Q (Stone, IAEA, INDC(NDS)-0833, 2021, and for Bi arXiv:2503.19488). A site's number counts its element's sites in the structure's order. The gradients are calculated with harder PAW data than usual, which can change the gradients at elements other than Bi by about a tenth.", "Spin–orbit coupling is left out, which can move the gradients at and beside Bi. In our tests it moved some heavy elements' by next to nothing, and Bi's in Bi₂Se₃ by over half."], "caution": "Some of these results are doubtful; see the notes after them.", "values": {"sites": {"Mg1": {"Vzz_1e21_V_per_m2": 0.01}, "Mg2": {"Vzz_1e21_V_per_m2": 0.66, "asymmetry": 0.17, "isotope": "25Mg", "quadrupole_coupling_size_MHz": 3.17, "highest_NQR_line_MHz": 0.945}, "Mg3": {"Vzz_1e21_V_per_m2": 0.81, "asymmetry": 0.69, "isotope": "25Mg", "quadrupole_coupling_size_MHz": 3.89, "highest_NQR_line_MHz": 1.08}, "Mg4": {"Vzz_1e21_V_per_m2": 0.52, "asymmetry": 0.95, "isotope": "25Mg", "quadrupole_coupling_size_MHz": 2.5, "highest_NQR_line_MHz": 0.667}, "Si": {"Vzz_1e21_V_per_m2": 0.59, "asymmetry": 0.0}, "Bi": {"Vzz_1e21_V_per_m2": 20.6, "asymmetry": 0.0, "Vzz_axis": "along c", "isotope": "209Bi", "quadrupole_coupling_size_MHz": 210, "highest_NQR_line_MHz": 35.0}}}, "structure": {"cell": {"a": 6.301, "c": 10.319}, "sites": [["Mg", "2g", 0, 0, 0.251], ["Mg", "3j", 0.8357, 0.1643, 0], ["Mg", "3k", 0.8327, 0.1673, 0.5], ["Mg", "6n", 0.4998, 0.5002, 0.2383], ["Si", "1c", "1/3", "2/3", 0], ["Bi", "1d", "1/3", "2/3", 0.5]], "relaxed_in": "r²SCAN", "starting_structure": "a calculated one from the Alexandria database"}, "ground_state": {"method": "r²SCAN", "program": "dft", "energy_above_hull_meV_per_atom": 101, "magnetic_order": "none"}, "notes_on_the_results": {"notes": ["At Bi, a coarser mesh of k-points changes the gradient by 7%.", "By Löwdin's projections, Bi's p orbital along the axis of Vzz holds 1.51 electrons, and the two across it 1.57 each on average. These counts move charge from anions to cations, so they compare only between sites with like neighbours, and to about 0.03 electron. In our tests an imbalance of under 0.2 electron followed the gradient poorly.", "At Mg1, Mg2, Mg3, Mg4 and Si, a coarser mesh of k-points may change the gradient by up to a quarter, or by 0.04 × 10²¹ V/m² where it is small.", "At Mg1 the asymmetry comes out as 0.00, and 25Mg's coupling and highest NQR line as 0.06 and 0.018 MHz. Only Vzz is given as a value, and it shows only that the gradient is near zero, since in a metal so small a one may be mostly the k-mesh's noise.", "Where the asymmetry is near 1, Vzz's sign and axis say little.", "The remaining notes are on the crystal's structure and ground state.", "Learned potentials relaxed some other structures of this formula and put them higher, and DFT didn't calculate them, so one may still be lower."]}, "run_times": {"this_property": ["r²SCAN single point with electric field gradients (16 atoms, 700 k-points, 800 eV cutoff): 49 s on 16 vCPUs (Intel Xeon).", "r²SCAN single point with electric field gradients (16 atoms, 320 k-points, 800 eV cutoff): 84 s on 4 vCPUs (Intel Xeon).", "r²SCAN single point (16 atoms, 847 k-points): 45 s on 16 vCPUs (Intel Xeon).", "Together these used 31 vCPU-minutes."]}}